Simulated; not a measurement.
{"formula": "Na3TaSe3S", "space_group": "R3m", "property": "band gap", "method": {"name": "HSE06, without phonons or spin–orbit coupling, but for the values that name the coupling", "program": "dft", "known_error": "In our tests on 150 semiconductors to which it gave 1 to 4 eV, HSE06 missed the measured gap by 0.3 eV on average, and was up to about 1 eV too narrow in ionic ones."}, "notes": ["The change that spin–orbit coupling makes to the gap is from HSE06 made self-consistent with it.", "In our tests on 16 gaps under 4 eV, HSE06 with the coupling was 0.2 eV narrower than measured on average, and it can be 1 eV narrower in an ionic crystal.", "Coordinates of k are in the reciprocal axes of the conventional cell."], "values": {"band_gap_eV": 3.7, "gap_type": "indirect", "valence_top_at": "zone-boundary point k = (0, 0, 1.5)", "conduction_bottom_at": "Γ", "least_direct_gap_eV": 3.86, "least_direct_gap_at": "zone-boundary point k = (0.5, 0, 0.5)", "band_gap_with_spin_orbit_eV": 3.65, "least_direct_gap_with_spin_orbit_eV": 3.81}, "structure": {"cell": {"a": 9.745, "c": 12.502}, "sites": [["Na", "9b", 0.1649, 0.8351, 0], ["Ta", "3a", 0, 0, 0.1671], ["Se", "9b", 0.1349, 0.8651, 0.23], ["S", "3a", 0, 0, 0.9855]], "relaxed_in": "r²SCAN+rVV10", "starting_structure": "a calculated one from the Open Quantum Materials Database"}, "ground_state": {"method": "r²SCAN+rVV10", "program": "dft", "energy_above_hull_meV_per_atom": 103, "band_gap_eV": 3.11, "band_gap_with_spin_orbit_eV": 3.05, "magnetic_order": "none"}, "run_times": {"this_property": ["HSE06 single point with band energies, 2 runs (8 atoms, 3×3×3 k-mesh): 17 s (bands at 2 k-points) and 24 s (bands at 4 k-points) on 16 vCPUs (Intel Xeon).", "HSE06+SOC single point with band energies (8 atoms, 3×3×3 k-mesh, bands at 2 k-points): 2.6 min on 16 vCPUs (Intel Xeon).", "Together these used 53 vCPU-minutes."]}}